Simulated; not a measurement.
{"conductor": "Cu3Al (space group Pmmn)", "space_group": "Pmmn (59)", "shape": "a free-standing (100) film", "atoms_in_the_bare_cut's_repeat": "Al3Cu9", "nominal_thickness_nm_at_r²SCAN's_lattice": 0.63, "series": ["The (100) films of Cu3Al (space group Pmmn)", "Conductors' bare films of about 0.7 nm in thickness"], "about": "The ballistic conductance counts the channels that are open along the current, with the atoms at rest. It's the most that this perfect periodic structure could pass, with ideal contacts, and isn't a resistivity: a real line conducts far less once it's longer than a mean free path, and roughness can scatter its surface's states most.", "method": "Plane-wave PAW DFT in VASP, in r²SCAN, PBEsol and RPBE, at 450 eV, with the datasets Al and Cu, about 15 Å of vacuum and no dipole correction. The structure is r²SCAN's, and in PBEsol and RPBE it's scaled evenly to that method's own bulk volume, without being relaxed again. The self-consistent run, which gives the work function, has a Gaussian smearing of 0.06 eV, and k-points that span 60 Å or more. In its fixed potential we took the bands and their slopes at 827 k-points in r²SCAN, on a mesh that is 3 times as fine near the Fermi level. Our own script then continued each level linearly across its cell of that mesh, found the chemical potential at 300 K, and averaged the number of open channels over the electrons' energies. The bulk's values are calculated likewise, along the same direction. The nominal thickness is that of a layer that holds the conductor's atoms at the bulk's mean volume for an atom. The excess energy is at 0 K, over as much of the bulk crystal as its atoms make. 1 fΩ m² is 10⁻¹⁵ Ω m², and one quantum is 77.5 µS.", "structure_found_by": "It's a flat cut through the crystal. It keeps r²SCAN's bulk lattice along its plane, in the shortest repeat. PBEsol relaxed all its atoms, both as cut and from a shaken start with no symmetry. The shaken one ended no lower, to within 5 meV, so r²SCAN then relaxed the other. Longer repeats and other packings weren't searched, so it needn't be the lowest form, and a real film might reconstruct or break up. r²SCAN's relaxation has 0.1 eV of smearing, and k-points that span 40 Å or more. With those it also tried a start with parallel moments and one with mixed signs. No moment of 0.1 μB stayed that lowers the cell by 3 meV, so the final runs start with no spin.", "tests": "Our sums gave free electrons' exact conductance within 1% in one, two and three dimensions, but they can miscount at a node or a small gap, usually upwards, unless the mesh there is very fine. Several metals' bulk conductances are within about 1% of those that a second code, our DFT code, gave by another method, and CoSi's and CuAl2's within 3%. A finer mesh moved most tested bulks' by at most about 1%. In seven films, of Cu, Ru, Mo, NiAl, MoP, CoSi and NbAs, a cutoff of 600 eV, 5 Å more vacuum, denser k-points or a finer mesh for the bands moved r²SCAN's conductance by at most 1.1%, its excess energy by 0.4% and its work function by 0.03 eV (0.7%). ", "lab_check": "The conductance hasn't been checked against measurements. The work functions missed our check, on 24 clean faces of ten elements, in films of 1.5 nm or more, against Derry, Kern and Worth's recommended values (as arXiv:1902.07811 quotes them). On average r²SCAN's were 0.28 eV (5.9%) off, PBEsol's 0.20 eV (4.2%) and RPBE's 0.41 eV (8.7%), mostly too low, where our mark was 5%. Their changes between faces were 38 to 43% off, against a mark of 35%, though about 89% had the right sign.", "results": {"r²SCAN": {"ballistic_conductance_along": {"[001]": {"in_quanta_of_2e2_over_h_per_nm_of_width": 8.21, "per_area_of_the_cross_section_per_fOhm_m2": 1.01, "the_bulk's_per_fOhm_m2": 0.944, "over_the_bulk's": 1.07, "quanta_with_the_chemical_potential_shifted_by_eV": {"-0.2": 8.03, "-0.1": 8.07, "+0.1": 7.72, "+0.2": 7.72}, "conductivity_over_the_bulk's_if_all_states_had_one_lifetime": 1.06}, "[010]": {"in_quanta_of_2e2_over_h_per_nm_of_width": 9.19, "per_area_of_the_cross_section_per_fOhm_m2": 1.13, "the_bulk's_per_fOhm_m2": 0.942, "over_the_bulk's": 1.2, "quanta_with_the_chemical_potential_shifted_by_eV": {"-0.2": 8.8, "-0.1": 8.95, "+0.1": 9.12, "+0.2": 9.02}, "conductivity_over_the_bulk's_if_all_states_had_one_lifetime": 1.2}}, "density_of_states_at_the_chemical_potential_per_eV_and_atom_of_the_conductor": 0.374, "the_bulk's_density_of_states": 0.305, "work_function_eV": 4.81, "excess_energy_eV_per_atom": 0.355, "excess_energy_per_nominal_surface_J_m2": 1.48}, "PBEsol": {"lengths_scaled_by": 0.998, "ballistic_conductance_along": {"[001]": {"in_quanta_of_2e2_over_h_per_nm_of_width": 8.2, "per_area_of_the_cross_section_per_fOhm_m2": 1.01, "the_bulk's_per_fOhm_m2": 0.957, "over_the_bulk's": 1.06, "quanta_with_the_chemical_potential_shifted_by_eV": {"-0.2": 8.2, "-0.1": 8.25, "+0.1": 7.79, "+0.2": 7.85}, "conductivity_over_the_bulk's_if_all_states_had_one_lifetime": 1.06}, "[010]": {"in_quanta_of_2e2_over_h_per_nm_of_width": 9.14, "per_area_of_the_cross_section_per_fOhm_m2": 1.13, "the_bulk's_per_fOhm_m2": 0.96, "over_the_bulk's": 1.18, "quanta_with_the_chemical_potential_shifted_by_eV": {"-0.2": 8.89, "-0.1": 9.11, "+0.1": 9.11, "+0.2": 9.03}, "conductivity_over_the_bulk's_if_all_states_had_one_lifetime": 1.16}}, "density_of_states_at_the_chemical_potential_per_eV_and_atom_of_the_conductor": 0.387, "the_bulk's_density_of_states": 0.322, "work_function_eV": 4.82, "excess_energy_eV_per_atom": 0.366, "excess_energy_per_nominal_surface_J_m2": 1.54}, "RPBE": {"lengths_scaled_by": 1.0232, "ballistic_conductance_along": {"[001]": {"in_quanta_of_2e2_over_h_per_nm_of_width": 7.89, "per_area_of_the_cross_section_per_fOhm_m2": 0.951, "the_bulk's_per_fOhm_m2": 0.936, "over_the_bulk's": 1.02, "quanta_with_the_chemical_potential_shifted_by_eV": {"-0.2": 7.95, "-0.1": 8.08, "+0.1": 7.6, "+0.2": 7.74}, "conductivity_over_the_bulk's_if_all_states_had_one_lifetime": 0.99}, "[010]": {"in_quanta_of_2e2_over_h_per_nm_of_width": 8.89, "per_area_of_the_cross_section_per_fOhm_m2": 1.07, "the_bulk's_per_fOhm_m2": 0.953, "over_the_bulk's": 1.12, "quanta_with_the_chemical_potential_shifted_by_eV": {"-0.2": 8.9, "-0.1": 9.02, "+0.1": 8.85, "+0.2": 8.84}, "conductivity_over_the_bulk's_if_all_states_had_one_lifetime": 1.08}}, "density_of_states_at_the_chemical_potential_per_eV_and_atom_of_the_conductor": 0.405, "the_bulk's_density_of_states": 0.336, "work_function_eV": 4.55, "excess_energy_eV_per_atom": 0.276, "excess_energy_per_nominal_surface_J_m2": 1.1}}, "agreement_on_the_conductance_per_area": {"[001]": {"range_across_methods_as_percent_of_their_mean": 6, "it_is": "within 3% of the bulk's in at least one method"}, "[010]": {"range_across_methods_as_percent_of_their_mean": 5, "it_is": "above the bulk's in every method"}}, "inside_the_film": {"about": "In r²SCAN. The shares of the conductance along [001] weigh each state by its projections on the atoms' spheres, which favour d orbitals.", "layers": 3, "spacings_of_the_top_layers_in_the_bulk_and_here_A": [[2.094, 2.109], [2.094, 2.109]], "percent_of_the_conductance_by_layer_from_the_top": [["AlCu3", 35.0], ["AlCu3", 30.0], ["AlCu3", 35.0]]}, "structure_in_r²SCAN": {"repeat_A": [[4.4724, 0.0, 0.0], [0.0, 5.1371, 0.0]], "currents'_directions": {"[001]": [1.0, 0.0, 0.0], "[010]": [0.0, -1.0, 0.0]}, "atoms_A": [["Cu", 5.214, 1.288, 7.515], ["Cu", 5.214, 3.849, 7.515], ["Cu", 2.976, 2.569, 7.521], ["Al", 2.977, 0.0, 7.412], ["Cu", 3.729, 1.265, 9.6], ["Cu", 3.729, 3.872, 9.6], ["Cu", 5.979, 0.0, 9.6], ["Al", 5.953, 2.569, 9.6], ["Cu", 5.214, 1.288, 11.685], ["Cu", 5.214, 3.849, 11.685], ["Cu", 2.976, 2.569, 11.679], ["Al", 2.977, 0.0, 11.788]]}, "run_times": ["r²SCAN relaxation of a bulk crystal, in VASP, 2 runs (8 atoms): 101 to 342 s each on 16 vCPUs (AMD EPYC, Intel Xeon).", "r²SCAN bands of a bulk crystal, in VASP (8 atoms): 1,508 s on 32 vCPUs (AMD EPYC).", "PBEsol relaxation of a bulk crystal, in VASP, 2 runs (8 atoms): 50 to 283 s each on 16 vCPUs (AMD EPYC).", "PBEsol bands of a bulk crystal, in VASP (8 atoms): 558 s on 32 vCPUs (AMD EPYC).", "RPBE relaxation of a bulk crystal, in VASP, 2 runs (8 atoms): 68 to 241 s each on 16 vCPUs (AMD EPYC).", "RPBE bands of a bulk crystal, in VASP (8 atoms): 674 s on 32 vCPUs (AMD EPYC).", "PBEsol relaxation of a film, in VASP, 2 runs (12 atoms): 112 to 247 s each on 16 vCPUs (AMD EPYC, Intel Xeon).", "r²SCAN relaxation of a film, in VASP (12 atoms): 428 s on 16 vCPUs (AMD EPYC).", "r²SCAN single point of a film, in VASP, 2 runs (12 atoms): 433 to 908 s each on 16 vCPUs (AMD EPYC).", "r²SCAN bands of a film, in VASP (12 atoms): 6,096 s on 16 vCPUs (AMD EPYC).", "r²SCAN single point of a bulk crystal, in VASP (8 atoms): 519 s on 16 vCPUs (AMD EPYC).", "PBEsol bands of a film, in VASP (12 atoms): 2,234 s on 16 vCPUs (AMD EPYC).", "PBEsol single point of a bulk crystal, in VASP (8 atoms): 152 s on 16 vCPUs (Intel Xeon).", "RPBE bands of a film, in VASP (12 atoms): 2,290 s on 16 vCPUs (AMD EPYC).", "RPBE single point of a bulk crystal, in VASP (8 atoms): 136 s on 16 vCPUs (AMD EPYC)."]}